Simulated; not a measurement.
{"formula": "NaBS4O14", "space_group": "P2_1/c", "property": "refractive index and optical absorption", "method": {"name": "r²SCAN by independent particles, moved to HSE06's gap, without excitons, local fields, phonons or spin–orbit coupling", "program": "dft", "known_error": "In our tests on 54 crystals with direct gaps over 1.2 eV, it missed the refractive index measured below the gap by 3% on average, while Abbe numbers were about a quarter too high, and absorption near the edge was often only half the measured."}, "notes": ["The onsets share the error of HSE06's gap. In our tests on 19 crystals other than halides to which it gave over 6 eV, HSE06 missed the measured gap, mostly an edge of absorption, by 0.65 eV on average, and was usually too narrow.", "The remaining notes are on the crystal's structure and ground state.", "The gap in r²SCAN is typically 20 to 30% too narrow, by our tests."], "values": {"refractive_index_at_long_wavelengths": 1.52, "electronic_permittivity": 2.31, "refractive_index_at_589_nm": 1.53, "refractive_index_at_589_nm_by_polarisation": {"along b": 1.52, "at 15° from a": 1.53, "at 35° from c": 1.54}, "birefringence_at_long_wavelengths": 0.016, "birefringence_at_589_nm": 0.016, "abbe_number": 79, "onset_of_direct_absorption_at_1_per_μm_eV": 8.46, "onset_above_band_gap_eV": 0.59, "onset_of_direct_absorption_at_10_per_μm_eV": 9.03, "direct_absorption_at_589_nm_per_μm": 0, "efficiency_of_an_ideal_solar_cell_0.5_μm_thick_by_direct_absorption_percent": 0.0}, "structure": {"cell": {"a": 10.998, "b": 8.654, "c": 12.754, "beta": 109.86}, "sites": [["Na", "4e", 0.1989, 0.2327, 0.0737], ["B", "4e", 0.2598, 0.727, 0.3319], ["S", "4e", 0.0813, 0.611, 0.6749], ["S", "4e", 0.1181, 0.5962, 0.9075], ["S", "4e", 0.3032, 0.0769, 0.8509], ["S", "4e", 0.4521, 0.6262, 0.2696], ["O", "4e", 0.0445, 0.1445, 0.8995], ["O", "4e", 0.0379, 0.7219, 0.9144], ["O", "4e", 0.0613, 0.5241, 0.7818], ["O", "4e", 0.1344, 0.0333, 0.4784], ["O", "4e", 0.1477, 0.7378, 0.2261], ["O", "4e", 0.1655, 0.514, 0.641], ["O", "4e", 0.2254, 0.1257, 0.7424], ["O", "4e", 0.2514, 0.6523, 0.9091], ["O", "4e", 0.2538, 0.5762, 0.3821], ["O", "4e", 0.3325, 0.179, 0.943], ["O", "4e", 0.3814, 0.5905, 0.1569], ["O", "4e", 0.3839, 0.7507, 0.3159], ["O", "4e", 0.4143, 0.1614, 0.1956], ["O", "4e", 0.4443, 0.023, 0.8475]], "relaxed_in": "r²SCAN", "starting_structure": "a calculated one from the Materials Project"}, "ground_state": {"method": "r²SCAN", "program": "dft", "energy_above_hull_meV_per_atom": 0, "magnetic_order": "none"}, "notes_on_the_results": {"notes": ["Every transition is moved up by 1.27 eV, which makes the least direct gap 7.88 eV, as in HSE06. That is also its band gap, to within 0.02 eV.", "The transition across r²SCAN's least direct gap, at Γ, is forbidden or nearly so: its Kane energy 2|p|²/m is under 0.01 eV. The first transition at that point whose mean Kane energy is 1 eV or more lies 1.20 eV higher.", "Direct absorption that is under 1 per μm, but can still matter in a thick piece, begins at the least direct gap of 7.88 eV.", "Some polarisation reaches 1 per μm at 8.37 eV, and at 8.57 eV all of them do, a spread of 0.20 eV. The first polarisation lies at 46° from a and the last at 14° from c, 78° apart.", "Up to 15 eV, the mean ε₂, smoothed by 0.1 eV, has peaks of 0.62 at 9.2 eV, 2.7 at 10.1 eV, 3.1 at 11.7 eV and 2.1 at 14.5 eV."]}, "run_times": {"this_property": ["HSE06 single point with band energies (80 atoms, 6 k-points, bands at 6 k-points): 91 s on 32 vCPUs (Intel Xeon).", "r²SCAN single point with independent-particle optics (80 atoms, 18 k-points, 515 bands, k·p interpolation between the k-points): 4.8 min on 16 vCPUs (Intel Xeon).", "r²SCAN single point with independent-particle optics (80 atoms, 18 k-points, 1 k-point for the optics, 179 empty bands): 85 s on 16 vCPUs (Intel Xeon).", "Together these used 2.5 vCPU-hours."]}}